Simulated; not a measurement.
{"formula": "RbPbIO6", "space_group": "P6_322", "property": "band gap", "method": {"name": "HSE06, without phonons or spin–orbit coupling, but for the values that name the coupling", "program": "dft", "known_error": "In our tests on 150 semiconductors to which it gave 1 to 4 eV, HSE06 missed the measured gap by 0.3 eV on average, and was up to about 1 eV too narrow in ionic ones."}, "notes": ["The change that spin–orbit coupling makes to the gap is from HSE06 made self-consistent with it.", "In our tests on five halides of Tl or Pb, HSE06's gap with the coupling was 0.4 to 1.0 eV narrower than the measured one."], "values": {"band_gap_eV": 3.05, "gap_type": "indirect", "valence_top_at": "K", "conduction_bottom_at": "Γ", "least_direct_gap_eV": 3.18, "least_direct_gap_at": "Γ", "band_gap_with_spin_orbit_eV": 3.06, "least_direct_gap_with_spin_orbit_eV": 3.19}, "structure": {"cell": {"a": 5.469, "c": 12.496}, "sites": [["Rb", "2a", 0, 0, 0], ["Pb", "2c", "1/3", "2/3", 0.25], ["I", "2d", "1/3", "2/3", 0.75], ["O", "12i", 0.039, 0.3994, 0.8387]], "relaxed_in": "r²SCAN", "starting_structure": "a calculated one from the Materials Project"}, "ground_state": {"method": "r²SCAN", "program": "dft", "energy_above_hull_meV_per_atom": 33, "band_gap_eV": 2.05, "band_gap_with_spin_orbit_eV": 2.07, "magnetic_order": "none"}, "run_times": {"this_property": ["HSE06 single point with band energies (18 atoms, 50 k-points, bands at 4 k-points): 63 s on 16 vCPUs (AMD EPYC).", "HSE06 single point (18 atoms, 18 k-points): 19 s on 16 vCPUs (AMD EPYC).", "HSE06+SOC single point (18 atoms, 18 k-points): 1.7 min on 16 vCPUs (AMD EPYC).", "Together these used 49 vCPU-minutes."]}}